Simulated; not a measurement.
{"molecule": "Te(OH)", "what": "The cross section and rate for the ionisation of hydroxotellurium by electrons, with its polarisability, in the gas", "formula": "HOTe", "ligands": {"OH": "hydroxo"}, "about": "Each species is calculated as one molecule in vacuum, in its lowest form found. Molecules are chosen to fill series, and some have never been made.", "series": ["The ions of M(OH), in the gas", "The ions of TeX, in the gas", "The ions of TeOₙ(OH), in the gas"], "method": {"structure": "The lowest form found of the neutral, a doublet, from starts that the learned potential OrbMol-v2 proposed. It was relaxed in ωB97X-D3(BJ), in PySCF.", "cross_section": "The binary-encounter-Bethe (BEB) model of Kim and Rudd (Phys. Rev. A 50, 3954), a formula with no fitted constant, on the binding and kinetic energies of Hartree–Fock orbitals from PySCF 2.15.1. Those are in def2-TZVP. The level with the largest share (93%) of the orbital that ωB97X-D3(BJ)'s ion lacks is moved to ωB97M-V's vertical ionisation energy, as is any that lies above that, and the others keep Hartree–Fock's energies, which are often too deep. The rates depend strongly on those levels, so they're rougher than the peak. It's the total over all the ions that a collision gives, but leaves out excitation followed by autoionisation. Orbitals of like energies are listed together. Atoms beyond Ne have that basis uncontracted, and SBKJC core potentials, after Huo and Kim (Chem. Phys. Lett. 319, 576). Ionisation from those cores is left out.", "on_G₀W₀'s_levels": "The same sum, on ωB97X-D3(BJ)'s orbitals in that basis, with their binding energies from PySCF's G₀W₀ (density-fitted, by analytic continuation), and with no level moved. Each estimates a band of the photoelectron spectrum, without spin–orbit coupling, though beyond about 20 eV a real band often breaks up into satellites. Levels that DFT puts deeper than 40 eV only keep DFT's energies, and are marked so. A level's make-up is Löwdin's, in the free atoms' orbitals. Each spin has levels of its own, which only roughly stand for the ion's multiplets.", "dipole_and_polarisability": "ωB97M-V without its VV10 term, in PySCF, with all electrons in x2c-TZVPPall and diffuse functions. The polarisability is the electronic part alone, from the dipole in small static fields."}, "checks_against_measurements": ["On 13 measured peak cross sections of main-group molecules (etchants, CO2 and halides of Si, Ga, Ge and Sn), BEB on Hartree–Fock's levels is off by a mean of 1.54 Å² (20.6%), and it misses the limits that were set beforehand (20% in values, 50% in their differences, and 85% of those with the right sign). Its mean signed error is -9.8%, and its largest is 3.71 Å². Its differences between related molecules are 38% off, and 10 of the 11 that are clearly not zero have the right sign. On those 13, BEB on G₀W₀'s levels is off by 22.7%, and misses the limits too. On 7 more (alcohols, oxides of nitrogen and C2H2), which are too few to judge, the two are off by 12.5% and 20.6%, or 16.1% and 19.5% with a rough value for SiMe4.", "The rates, and the cross sections away from the peak, aren't checked.", "On 240 measured photoelectron bands up to 20 eV, of 50 small closed-shell molecules with no metal (matched in order), G₀W₀ is off by a mean of 0.24 eV (1.6%) and at most 1.0 eV, which passes the limit of 3% that was set beforehand. On 58 measured first bands of closed shells, many with heavy atoms, G₀W₀ is off by a mean of 0.15 eV (1.3%) and at most 0.5 eV, which passes the limit of 3% that was set beforehand. Radicals' aren't checked.", "On 16 measured polarisabilities (of hydrides, halides, three metallocenes and OsO4), ωB97M-V is off by a mean of 0.31 Å³ (3.6%), which passes the limit of 6% that was set beforehand, as do its trends. It had no case like this one, so this counts as unchecked."], "vertical_ionisation_energy_eV": {"ωB97M-V": 8.7, "PBE0-D3(BJ)": 8.66, "r²SCAN-D4": 8.6, "B2GP-PLYP-D3(BJ)": 8.61, "CCSD(T)": 8.63}, "Hartree–Fock_orbitals_[binding_eV,kinetic_eV,electrons]": [[8.4, 14.1, 1, "moved to the ionisation energy"], [8.8, 14.3, 1], [10.0, 19.5, 1], [13.8, 42.0, 1], [13.8, 54.9, 1], [14.2, 46.4, 1], [15.1, 54.2, 1], [17.4, 46.4, 1], [17.9, 48.7, 1], [20.9, 25.6, 1], [22.5, 19.8, 1], [36.3, 70.4, 2], [559.9, 794.5, 2]], "BEB_cross_section_Å²": {"10 eV": 0.36, "12 eV": 1.09, "15 eV": 2.06, "20 eV": 3.53, "30 eV": 5.39, "50 eV": 6.61, "70 eV": 6.7, "100 eV": 6.31, "200 eV": 4.83, "500 eV": 2.77, "1000 eV": 1.66}, "its_peak": {"eV": 62, "Å²": 6.72}, "BEB_rate_coefficient_for_Maxwellian_electrons_m³_per_s": {"kT = 2 eV": {"value": 4.9e-16, "with_the_methods'_highest_and_lowest_ionisation_energies": [4.9e-16, 5e-16]}, "kT = 3 eV": {"value": 2.9e-15, "with_the_methods'_highest_and_lowest_ionisation_energies": [2.9e-15, 3e-15]}, "kT = 5 eV": {"value": 1.4e-14, "with_the_methods'_highest_and_lowest_ionisation_energies": [1.4e-14, 1.5e-14]}, "kT = 10 eV": {"value": 5.9e-14, "with_the_methods'_highest_and_lowest_ionisation_energies": [5.9e-14, 6e-14]}}, "on_G₀W₀'s_levels": {"G₀W₀_levels_[binding_eV,kinetic_eV,electrons,make-up]": [[8.4, 15.3, 1, "95% Te 5p"], [8.7, 15.6, 1, "94% Te 5p"], [9.3, 22.7, 1, "83% Te 5p"], [12.3, 53.0, 1, "88% O 2p"], [13.1, 49.5, 3, "74% O 2p"], [16.1, 47.2, 1, "56% O 2p"], [16.5, 48.6, 1, "60% O 2p"], [19.5, 22.9, 1, "67% Te 5s, 28% O 2p"], [20.2, 20.2, 1, "74% Te 5s, 21% O 2p"], [31.2, 70.3, 2, "73% O 2s"], [523.6, 793.9, 2, "100% O 1s", "DFT's"]], "BEB_cross_section_Å²": {"10 eV": 0.483, "12 eV": 1.23, "15 eV": 2.36, "20 eV": 3.97, "30 eV": 5.99, "50 eV": 7.29, "70 eV": 7.36, "100 eV": 6.92, "200 eV": 5.28, "500 eV": 3.02, "1000 eV": 1.81}, "its_peak": {"eV": 62, "Å²": 7.4}, "BEB_rate_coefficient_for_Maxwellian_electrons_m³_per_s": {"kT = 2 eV": 5.8e-16, "kT = 3 eV": 3.4e-15, "kT = 5 eV": 1.6e-14, "kT = 10 eV": 6.6e-14}, "agreement": "Its first level, at 8.39 eV, is 3% below ωB97M-V's vertical ionisation energy without its spin–orbit shift. Its peak is 10% above that on Hartree–Fock's levels, and its rate at kT = 3 eV is 16% above theirs."}, "in_ωB97M-V": {"dipole_moment_D": 1.36, "mean_polarisability_Å³": 6.66}, "atoms_in_ωB97X-D3(BJ)_Å": "Te 0.000 0.000 0.000; O -0.573 0.431 -1.812; H 0.052 1.052 -2.200", "run_times": ["ωB97X-D3(BJ) relaxations of a neutral species, with its vibrations, and its single points in four functionals and with spin–orbit coupling, and its ions at that structure, its Hartree–Fock orbitals and its dipole in small fields, in PySCF (3 atoms): 85 s on 4 vCPUs (AMD EPYC).", "ωB97X-D3(BJ) single points of a neutral and its cation, with the neutral's Hartree–Fock orbitals and G0W0 levels, in PySCF (3 atoms): 15 s on 4 vCPUs (AMD EPYC)."]}